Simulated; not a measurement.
{"formula": "Sc2CuAl", "space_group": "Fm-3m", "property": "orbital make-up of the electronic states", "method": {"name": "r²SCAN, with Löwdin's projections of the states", "program": "our DFT code", "known_error": "In our tests on 61 crystals, our DFT code and VASP agreed within 0.05 eV on a centre and 1 point on a share nine times in ten, but another choice of orbitals often changes a share by 10 to 60% of itself, and typically moves a centre by 0.1 eV, or by 0.3 for an early metal's d and 0.7 for a metal's p."}, "notes": ["Our DFT code projects the states on free atoms' orbitals, made orthogonal by Löwdin's method, and our own script averages over energy, so counts and shares are approximate.", "A shell's centre is the mean energy of the middle 80% of its filled states, over all its element's atoms, and its marks are the means around their 10% and 90% points. Its count includes its share of the bonds, so a formally empty shell has one too.", "Energies are from the Fermi level, and states are counted down to −12 eV, or −17 for Sc 3d and Al 3p. A shell may have gaps between its marks, so its centre is a mean and needn't be a level. Weight in a distant band can pull a mark far out, and the centre too.", "Densities of states are of both spins, and are converged to about 5%, except beside narrow peaks and in dips. Those at the Fermi level are averaged over about 0.1 eV, so beside a steep edge they take in its tail.", "The rest of the states lies in shells that aren't named, such as most elements' outer s, or in no orbital, as between the atoms. Most metals' empty p shells aren't projected on, so their neighbours' counts and shares take in part of that weight.", "The d shell of Sc is wide enough to take in part of the neighbours' states, so its weight in the filled states and at the Fermi level can be too high."], "caution": "The crystal's structure or ground state is in some doubt; see the notes after the results.", "structure": {"cell": {"a": 6.66}, "sites": [["Sc", "8c", 0.25, 0.25, 0.25], ["Cu", "4a", 0, 0, 0], ["Al", "4b", 0.5, 0.5, 0.5]], "relaxed_in": "r²SCAN", "starting_structure": "a calculated one from the Materials Project"}, "values": {"filled_shells": {"Sc 3d": {"electrons_per_atom": 1.9, "centre_eV": -1.78, "lower_mark_eV": -4.2, "upper_mark_eV": -0.3}, "Cu 3d": {"electrons_per_atom": 9.7, "centre_eV": -3.09, "lower_mark_eV": -3.4, "upper_mark_eV": -2.4}, "Al 3p": {"electrons_per_atom": 2.9, "centre_eV": -2.07, "lower_mark_eV": -4.4, "upper_mark_eV": -0.5}}, "states_at_the_fermi_level_per_eV_per_atom": 0.62, "mean_states_per_eV_per_atom_in_ranges_from_the_fermi_level": {"−1.5 to 0 eV": 0.66, "−0.3 to 0 eV": 0.59, "0 to 0.3 eV": 0.76, "0 to 1.5 eV": 0.83}, "shares_at_the_fermi_level_percent": {"Sc 3d": 71, "Al 3p": 11, "Cu 3d": 7, "the rest": 11}, "states_at_the_fermi_level_per_eV_per_atom_of_its_element": {"Sc 3d": 0.88, "Cu 3d": 0.17, "Al 3p": 0.28}}, "ground_state": {"method": "r²SCAN", "program": "our DFT code", "energy_above_hull_meV_per_atom": 43, "magnetic_order": "none"}, "notes_on_the_results": {"notes": ["Within 1.5 eV of the Fermi level the density of states, per eV and atom and averaged over about 0.1 eV, is highest (1.21) at +1.20 eV. Within 1.5 eV of the Fermi level it is lowest (0.46) at +0.75 eV.", "The remaining notes are on the crystal's structure and ground state.", "Another structure of this formula, one from Alexandria in space group P4/mmm, lies 30 meV per atom below the crystal."]}, "run_times": {"this_property": ["Our DFT code, r²SCAN single point with density of states (4 atoms, 9×9×9 k-mesh, 17×17×17 k-mesh for the density of states): 10 s on 4 vCPUs (Intel Xeon)."]}}